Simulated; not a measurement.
{"formula": "MgZrN2", "space_group": "R-3m", "property": "point defect", "of": {"defect": "N vacancy"}, "method": {"name": "HSE06 supercell at one k-point, with the atoms held where r²SCAN left them after a search in PBEsol, and corrected for its size", "program": "VASP 6.6.1, with our DFT code for the band gap and the permittivities, and pydefect 0.10.1 for the correction", "known_error": "Seven anion vacancies' levels were 0.5 eV from measured ones on average."}, "notes": ["Charges from +3 to +1 were calculated, in a supercell of 60 atoms whose images lie 9.6 Å apart. There, at one mean-value k-point, away from Γ, VASP relaxed five defect structures with PBEsol, and then, with r²SCAN, the best at each charge that the defect held. A relaxation stops, often at its first step in the second functional, once it is predicted to gain under 4 meV more in the first or 8 meV in the second, and that gain is counted. One that runs out of steps may have up to 50 meV left. The size correction (after Kumagai and Oba) uses a static permittivity of 24 to 62 by axis.", "A shallow level's depth isn't the hybrid's own, since the model takes its mass and permittivity from the study in r²SCAN.", "The remaining notes are on the crystal's structure and ground state.", "The gap in r²SCAN is typically 20 to 30% too narrow, by our tests."], "caution": "Some of these results are doubtful; see the notes after them.", "structure": {"cell": {"a": 3.214, "c": 15.383}, "sites": [["Mg", "3a", 0, 0, 0], ["Zr", "3b", 0, 0, 0.5], ["N", "6c", 0, 0, 0.2461]], "relaxed_in": "r²SCAN", "starting_structure": "a calculated one from the Alexandria database"}, "values": {"host_band_gap_eV": 2.04, "stable_charges": [3, 2, 1, 0], "further_charges_may_be_stable": true, "transition_levels": [{"charges": "+3/+2", "above_valence_band_eV": 0.84, "below_conduction_band_eV": 1.21}, {"charges": "+2/+1", "above_valence_band_eV": 1.51, "below_conduction_band_eV": 0.53}, {"charges": "+1/0", "above_valence_band_eV": 2.04, "below_conduction_band_eV": 0.0, "kind": "shallow donor"}]}, "ground_state": {"method": "r²SCAN", "program": "our DFT code", "energy_above_hull_meV_per_atom": 11, "magnetic_order": "none"}, "notes_on_the_results": {"notes": ["VASP then ran HSE06 on three of the defect's structures and on the perfect cell, with the atoms held. Those are the states that were stable in r²SCAN or might become so, and the hybrid hasn't tested any other charge. The valence-band top is the perfect cell's highest level, moved by r²SCAN's step from its k-point to the true top, and the gap of 2.0 eV is HSE06's by our DFT code.", "As the Fermi level rises through the gap, the defect's charge goes from +3 to +2, then +1, then 0. (+3/+2) lies 0.84 eV above the valence-band top and 1.21 eV below the conduction-band bottom. (+2/+1) lies 1.51 eV above the valence-band top and 0.53 eV below the conduction-band bottom. (+1/0) is shallow: no supercell had that charge, and a hydrogen-like model with a calculated band mass of 0.38 free-electron masses binds it by under 0.01 eV. No negative state was found to be stable in the gap.", "Counting from the valence-band top, the study from r²SCAN's energies, in the same gap, has (+3/+2) at 0.88 eV; (+2/+1) at 1.62 eV; (+1/0) shallow, under 0.01 eV from the conduction-band bottom by a hydrogen-like model.", "At a charge of +3, its 3 nearest Zr (at first 2.22 Å away) move about 0.2 Å outwards, and its 3 nearest Mg (at first 2.29 Å away) move about 0.2 Å outwards. At a charge of +2, with one unpaired electron and 50% of the atoms' spin on three Zr and three N, its 3 nearest Zr (at first 2.22 Å away) move about 0.15 Å outwards, and its 3 nearest Mg (at first 2.29 Å away) move about 0.15 Å outwards. At a charge of +1, its 3 nearest Zr (at first 2.22 Å away) move about 0.1 Å outwards, and its 3 nearest Mg (at first 2.29 Å away) move about 0.05 Å outwards.", "No run was made at a charge of 0, so a deeper state there isn't ruled out. No run was made at a negative charge, since the search stops where PBEsol shows no level of the defect's own for more electrons, so such a state isn't ruled out. No search was made for a distortion that traps its electron on the host's atoms, and one so light is taken to stay free.", "The remaining notes are on the crystal's structure and ground state.", "The crystal lies 11 meV per atom above another structure of this formula, one from the Materials Project in space group I4_1/amd."]}, "run_times": {"this_property": ["Our DFT code, r²SCAN single point (4 atoms, 196 k-points): 5 s on 4 vCPUs (AMD EPYC).", "Our DFT code, HSE06 single point with band energies (4 atoms, 432 k-points, bands at 2 k-points): 21 s on 16 vCPUs (AMD EPYC).", "Our DFT code, r²SCAN single point with band energies (4 atoms, 500 k-points, bands at 4 k-points): 5 s on 4 vCPUs (AMD EPYC).", "Our DFT code, r²SCAN DFPT Γ-point phonons, permittivity and Born charges with their ground state (4 atoms, 338 k-points, further k-points of its own for the field's response): 26 s on 4 vCPUs (AMD EPYC).", "pydefect, finite-size charge corrections, 11 runs: 1 to 3 s each on 4 vCPUs, summing to 24 s.", "Its runs, timed or not, include those on the perfect crystal, and the semilocal search for the defect's structures."]}}